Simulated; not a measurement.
{"formula": "La4CuGa3", "space_group": "P4/mmm", "property": "Bader charges", "method": {"name": "r²SCAN, with Bader's analysis of the density", "program": "our DFT code", "known_error": "In our tests on over 100 crystals, our DFT code's and VASP's mean charges of an element differed by 0.01 e in the median, and by about 0.3 e at most, in perchlorates, where our DFT code's match a calculation with all the electrons."}, "notes": ["A Bader charge is not an oxidation state: in a salt it's usually smaller, and in an alloy it also counts how the atoms share the space.", "Our own script averages the atoms' charges, and gives any maximum of the density on a bond between two like atoms of a non-metal or metalloid to those atoms.", "Electrons between the atoms, as in an electride, count as an atom's unless the density has a maximum there."], "structure": {"cell": {"a": 3.662, "c": 15.631}, "sites": [["La", "2g", 0, 0, 0.1183], ["La", "2g", 0, 0, 0.3716], ["Cu", "1c", 0.5, 0.5, 0], ["Ga", "1d", 0.5, 0.5, 0.5], ["Ga", "2h", 0.5, 0.5, 0.2412]], "relaxed_in": "r²SCAN", "starting_structure": "a calculated one from the Alexandria database"}, "values": {"mean_charges_e": {"La": 1.19, "Cu": -1.12, "Ga": -1.22}, "mean_basin_volumes_Å3": {"La": 24.6, "Cu": 24.5, "Ga": 28.8}}, "ground_state": {"method": "r²SCAN", "program": "our DFT code", "energy_above_hull_meV_per_atom": 80, "magnetic_order": "none"}, "run_times": {"this_property": ["Our DFT code, r²SCAN single point with Bader charges (8 atoms, 400 k-points): 30 s on 4 vCPUs (AMD EPYC)."]}}